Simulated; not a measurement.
{"formula": "ThIrGa", "space_group": "P-62m", "property": "shifts of the vibrations at Γ with pressure", "method": {"name": "harmonic modes at Γ, from force constants by perturbation theory in r²SCAN, in cells with 2% less and more volume, with the shape and atoms relaxed", "program": "The DFT code, with our own scripts for the modes and their slopes", "known_error": "In our only test on a metal, Sb, the slope was nearly twice the measured one, while in 14 insulators without moments, half of 62 measured slopes, all under 10 cm⁻¹ per GPa, were met within 0.4."}, "notes": ["A Grüneisen parameter is −d ln ν/d ln V, and a slope is that times the frequency over the bulk modulus, both at zero pressure and 0 K.", "In our tests, two codes' Grüneisen parameters differed by up to 0.15 for lines above 170 cm⁻¹, and mostly by up to 0.4 for those from 90 to 150, and none under 90 was compared. For a line near 90 cm⁻¹ that pressure softens fast, they were −5.9 and −4.4.", "In our tests on 20 non-magnetic metals in r²SCAN, 1.5 times the k-points along each axis changed the highest line's Grüneisen parameter by 3% or less in 18, and by 10 and 14% in the other two.", "The k-points can move a metal's low modes far: in our tests a denser mesh raised one by half in one metal, and made a large imaginary one real in another.", "The vibrations are calculated without spin–orbit coupling, which can shift them with such heavy atoms."], "caution": "Some of these results are doubtful; see the notes after them.", "structure": {"cell": {"a": 7.223, "c": 4.093}, "sites": [["Th", "3f", 0.416, 0, 0], ["Ir", "1a", 0, 0, 0], ["Ir", "2d", "1/3", "2/3", 0.5], ["Ga", "3g", 0.7677, 0, 0.5]], "relaxed_in": "r²SCAN", "starting_structure": "a calculated one from the Materials Project"}, "values": {"highest_mode_slope_cm-1_per_GPa": 2.6, "highest_mode_gruneisen_parameter": 1.83, "least_gruneisen_parameter_of_modes_from_50_cm-1": 1.4, "modes": [{"frequency_cm-1": 78, "symmetry": "E′", "allowed_in": "Raman and infrared", "gruneisen_parameter": 1.6, "slope_cm-1_per_GPa": 0.9, "kinetic_energy_and_motion": "Ir 72%, Th 18%"}, {"frequency_cm-1": 82, "symmetry": "E″", "allowed_in": "Raman", "gruneisen_parameter": 2.4, "slope_cm-1_per_GPa": 1.4, "kinetic_energy_and_motion": "Th 100%"}, {"frequency_cm-1": 84, "symmetry": "E′", "allowed_in": "Raman and infrared", "gruneisen_parameter": 2.0, "slope_cm-1_per_GPa": 1.2, "kinetic_energy_and_motion": "Ir 86%"}, {"frequency_cm-1": 85, "symmetry": "A1′", "allowed_in": "Raman", "gruneisen_parameter": 2.1, "slope_cm-1_per_GPa": 1.3, "kinetic_energy_and_motion": "Th 92%"}, {"frequency_cm-1": 86, "symmetry": "A1″", "allowed_in": "neither Raman nor infrared", "gruneisen_parameter": 2.6, "slope_cm-1_per_GPa": 1.6, "kinetic_energy_and_motion": "Ir 100%"}, {"frequency_cm-1": 90, "symmetry": "A2″", "allowed_in": "infrared", "gruneisen_parameter": 2.1, "slope_cm-1_per_GPa": 1.4, "kinetic_energy_and_motion": "Ir 88%"}, {"frequency_cm-1": 95, "symmetry": "E′", "allowed_in": "Raman and infrared", "gruneisen_parameter": 2.8, "slope_cm-1_per_GPa": 1.9, "kinetic_energy_and_motion": "Ir 61%, Th 30%"}, {"frequency_cm-1": 107, "symmetry": "A2′", "allowed_in": "neither Raman nor infrared", "gruneisen_parameter": 1.4, "slope_cm-1_per_GPa": 1.1, "kinetic_energy_and_motion": "Ga 63%, Th 37%"}, {"frequency_cm-1": 108, "symmetry": "E′", "allowed_in": "Raman and infrared", "gruneisen_parameter": 2.8, "slope_cm-1_per_GPa": 2.2, "kinetic_energy_and_motion": "Th 67%, Ir 30%"}, {"frequency_cm-1": 114, "symmetry": "A2″", "allowed_in": "infrared", "gruneisen_parameter": 2.6, "slope_cm-1_per_GPa": 2.2, "kinetic_energy_and_motion": "Th 50%, Ir 48%"}, {"frequency_cm-1": 141, "symmetry": "E′", "allowed_in": "Raman and infrared", "gruneisen_parameter": 2.4, "slope_cm-1_per_GPa": 2.4, "kinetic_energy_and_motion": "Ga 74%, Th 19%"}, {"frequency_cm-1": 156, "symmetry": "E′", "allowed_in": "Raman and infrared", "gruneisen_parameter": 2.1, "slope_cm-1_per_GPa": 2.4, "kinetic_energy_and_motion": "Ga 89%"}, {"frequency_cm-1": 159, "symmetry": "A2′", "allowed_in": "neither Raman nor infrared", "gruneisen_parameter": 1.5, "slope_cm-1_per_GPa": 1.8, "kinetic_energy_and_motion": "Th 63%, Ga 37%"}, {"frequency_cm-1": 167, "symmetry": "E″", "allowed_in": "Raman", "gruneisen_parameter": 1.9, "slope_cm-1_per_GPa": 2.3, "kinetic_energy_and_motion": "Ga 100%"}, {"frequency_cm-1": 186, "symmetry": "A1′", "allowed_in": "Raman", "gruneisen_parameter": 2.26, "slope_cm-1_per_GPa": 3.0, "kinetic_energy_and_motion": "Ga 92%"}, {"frequency_cm-1": 200, "symmetry": "A2″", "allowed_in": "infrared", "gruneisen_parameter": 1.83, "slope_cm-1_per_GPa": 2.6, "kinetic_energy_and_motion": "Ga 72%, Ir 25%"}], "bulk_modulus_GPa": 138, "percent_change_of_axes_for_1_percent_of_volume": {"a": 0.44, "c": 0.13}}, "ground_state": {"method": "r²SCAN", "program": "dft", "energy_above_hull_meV_per_atom": 0, "magnetic_order": "none"}, "notes_on_the_results": {"notes": ["If it's really a metal, free electrons largely hide the infrared lines.", "A separate calculation of its harmonic spectrum, by frozen waves, found no imaginary mode at its own wavevectors.", "The remaining notes are on the crystal's structure and ground state.", "Learned potentials relaxed some other structures of this formula and put them higher, and DFT didn't calculate them, so one may still be lower."]}, "run_times": {"this_property": ["r²SCAN relaxation in a fixed cell, 5 runs (9 atoms, 588 k-points): from 16 s (1 step) to 37 s (3 steps) on 16 vCPUs (Intel Xeon), summing to 1.9 min.", "r²SCAN DFPT Γ-point phonons with their ground state, 3 runs (9 atoms, 588 k-points): 17 to 29 min each on 16 vCPUs (Intel Xeon), summing to 68 min.", "Together these used 19 vCPU-hours."]}}